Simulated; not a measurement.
{"formula": "Sr3GeO", "space_group": "Pm-3m", "property": "electric field gradients and quadrupole couplings", "method": {"name": "r²SCAN+rVV10", "program": "dft", "known_error": "In our tests on 74 crystals, 83 quadrupole couplings of various elements lay typically 10% from the measured ones, and within 25% four times in five, though small ones can be far off."}, "notes": ["The gradients are for atoms at rest. Vzz is the tensor's principal value of largest size. A coupling is the size of eQVzz/h, for the isotope's tabulated quadrupole moment Q (Stone, IAEA, INDC(NDS)-0833, 2021)."], "caution": "The crystal's structure or ground state is in some doubt; see the notes after the results.", "structure": {"cell": {"a": 5.022}, "sites": [["Sr", "3c", 0, 0.5, 0.5], ["Ge", "1a", 0, 0, 0], ["O", "1b", 0.5, 0.5, 0.5]], "relaxed_in": "r²SCAN+rVV10", "starting_structure": "a calculated one from the Open Quantum Materials Database"}, "values": {"sites": {"Sr": {"Vzz_1e21_V_per_m2": -8.44, "asymmetry": 0.0, "Vzz_axis": "along ⟨100⟩ (towards a neighbouring O)", "isotope": "87Sr", "quadrupole_coupling_size_MHz": 62.3, "highest_NQR_line_MHz": 10.4}, "Ge": {"Vzz_1e21_V_per_m2": 0.0}, "O": {"Vzz_1e21_V_per_m2": 0.0}}}, "ground_state": {"method": "r²SCAN+rVV10", "program": "dft", "energy_above_hull_meV_per_atom": 13, "magnetic_order": "none"}, "notes_on_the_results": {"notes": ["Among the atoms of Sr, Vzz lies along 3 different directions.", "The remaining notes are on the crystal's structure and ground state.", "The crystal lies 13 meV per atom above another structure of this formula, a measured one (COD 1535973) in space group Pnma.", "In r²SCAN+rVV10, a gap as narrow as this crystal's is often half the real one, or less."]}, "run_times": {"this_property": ["r²SCAN+rVV10 single point with electric field gradients, 2 runs (5 atoms): 10 s (1,458 k-points) and 15 s (3,456 k-points) on 4 vCPUs (AMD EPYC)."]}}